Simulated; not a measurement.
{"formula": "LiCaTa2O6F", "space_group": "Imma", "property": "Bader charges", "method": {"name": "r²SCAN, with Bader's analysis of the density", "program": "our DFT code", "known_error": "In our tests on over 100 crystals, our DFT code's and VASP's mean charges of an element differed by 0.01 e in the median, and by about 0.3 e at most, in perchlorates, where our DFT code's match a calculation with all the electrons."}, "notes": ["A Bader charge is not an oxidation state: in a salt it's usually smaller, and in an alloy it also counts how the atoms share the space.", "Our own script averages the atoms' charges, and gives any maximum of the density on a bond between two like atoms of a non-metal or metalloid to those atoms.", "The values leave out spin–orbit coupling.", "The remaining notes are on the crystal's structure and ground state.", "In a wide-gap oxide of Ti, V, Nb, Ta, Mo or W, the gap in r²SCAN is typically 0 to 15% below the measured edge of absorption, by our tests."], "structure": {"cell": {"a": 7.282, "b": 7.383, "c": 10.339}, "sites": [["Li", "4c", 0.25, 0.25, 0.25], ["Ca", "4a", 0, 0, 0], ["Ta", "4b", 0, 0, 0.5], ["Ta", "4d", 0.25, 0.25, 0.75], ["O", "4e", 0, 0.25, 0.4349], ["O", "4e", 0, 0.25, 0.8244], ["O", "16j", 0.1979, 0.058, 0.6237], ["F", "4e", 0, 0.25, 0.1316]], "relaxed_in": "r²SCAN", "starting_structure": "a calculated one from the Materials Project"}, "values": {"mean_charges_e": {"Li": 0.95, "Ca": 1.68, "Ta": 3.08, "O": -1.32, "F": -0.88}, "mean_basin_volumes_Å3": {"Li": 4.2, "Ca": 12.2, "Ta": 8.8, "O": 14.5, "F": 17.8}}, "ground_state": {"method": "r²SCAN", "program": "our DFT code", "energy_above_hull_meV_per_atom": 40, "magnetic_order": "none"}, "run_times": {"this_property": ["Our DFT code, r²SCAN single point with Bader charges (22 atoms, 5×5×5 k-mesh): 49 s on 4 vCPUs (Intel Xeon)."]}}